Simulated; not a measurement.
{"reaction": "GeMe3(OtBu) → GeMe3(OH) + Me2C=CH2", "what": "Loss of an alkene from OtBu in (tert-butoxy)trimethylgermane, in the gas", "ligands": {"Me": "methyl", "OtBu": "tert-butoxo", "OH": "hydroxo"}, "about": "Each species is calculated as one uncharged molecule in vacuum, in its lowest form found, whatever its form in a real solid, liquid or vapour. Molecules are chosen to fill series, and some have never been made.", "series": ["Loss of an alkene from OtBu in MMe3(OtBu), in the gas", "Loss of an alkene from X in GeMe3X, in the gas", "Loss of an alkene from OtBu in Ge(OtBu)Z3, in the gas"], "method": {"program": "The DFT code, in Gaussian basis sets, with all electrons and scalar relativity (X2C).", "structures": "Shapes, conformers and spins were searched with the learned potential OrbMol-v2. The lowest few of each spin were then relaxed in PBE0-D3(BJ), which also gave the harmonic vibrations. That used x2c-TZVPPall on C and H, and the energies' basis on other atoms.", "energies": "Single points on those structures, each with a search for lower electronic states, in x2c-TZVPPall (quadruple zeta from K on) with added diffuse functions, and with no counterpoise correction. Open shells are unrestricted, and so is a singlet where that lowers it. Each species has the spin that is lowest in ωB97M-V, which is the main method. ωB97M(2) is a double hybrid.", "CCSD(T)": "On restricted Hartree–Fock orbitals, in x2c-TZVPPall, plus MP2's change on going to x2c-QZVPPall with added diffuse functions. Hf to Hg instead have cc-pwCVTZ-PP and cc-pwCVQZ-PP, with core potentials. The valence is correlated, with any shells just under it, and the rest is frozen. It isn't extrapolated to a complete basis.", "thermal_terms": "An ideal gas at 1 bar, of rigid rotors with PBE0-D3(BJ)'s unscaled harmonic vibrations. The entropy of modes under about 100 cm⁻¹ is damped by Grimme's formula. Only one conformer counts, so entropies and free energies of floppy molecules are rough. All the methods share these terms, and the spin–orbit shift.", "charges_and_bond_orders": "Intrinsic charges and spin populations come from the DFT code's own form of intrinsic atomic orbitals, and bond orders are Wiberg–Mayer indices in similar orbitals.", "spin_orbit_coupling": "Only degenerate radicals' first-order lowering is counted, from their PBE0 orbitals, or for a free atom from the DFT code's built-in PBE atom."}, "check_against_measurements": "This kind of step is unchecked, as the check had no such case. On 16 measured enthalpies of reductive elimination (of H2, CH4, SiH4 or a halogen, mostly from groups 13 and 14), ωB97M-V is off by a mean of 11 kJ/mol (3.7%), and passes the marks that were set beforehand.", "check_of_the_search": "Of 139 random reactions that were searched again, with 2.5 times the effort and other random starts, 0 of 263 species and 2 of 32 saddles came out over 4 kJ/mol lower. The largest fall in a barrier was 41 kJ/mol (13%). The reaction enthalpies moved by a mean of 0.1 kJ/mol (0.04%). That leaves out 1 whose repeat hadn't ended.", "products_less_reactants": {"enthalpy_at_298_K_kJ_per_mol": {"ωB97M-V": 58.0, "PBE0-D3(BJ)": 60.2, "r²SCAN-D4": 57.5, "ωB97M(2)": 59.2, "CCSD(T)": 56.4}, "agreement": "The 5 values agree on its sign. They span 4 kJ/mol, or 7% of ωB97M-V's.", "its_parts_kJ_per_mol": {"ωB97M-V electronic energy": 67.4, "spin–orbit shift": 0.0, "PBE0-D3(BJ) zero-point energy": -12.6, "heating to 298 K": 3.2}, "PBE0-D3(BJ)_entropy_at_298_K_J_per_mol_K": 191, "ωB97M-V_Gibbs_energy_at_1_bar_kJ_per_mol": {"298 K": 1, "500 K": -39, "700 K": -78}, "D3(BJ)_dispersion's_part_of_PBE0's_value_kJ_per_mol": 18.2}, "barrier": {"path": "One step, in the reactant's spin, in which a hydrogen moves from the alkyl group's second carbon to the ligand's donor atom, whose bond to that group breaks. No other mechanism was searched, and one may be faster.", "search": "It's the lowest found in 24 tries with the learned potential OrbMol-v2, refined in PBE0-D3(BJ). Only the potential's own saddle, which lies close by, was followed downhill to both sides.", "check_against_measurements": "This kind of step is unchecked, as the check had no such case. A check on 9 measured activation energies (of β-hydride elimination from alkyls of B, Al and Ga, and of the decay of SiH4, Si2H6 and GeH4) missed its marks, as only 5 gave a saddle in PBE0. With ωB97M-V added for such saddles, 9 of the same cases give one, and ωB97M-V is off by a mean of 10 kJ/mol (6.3%), and most on Si2H6, whose saddle lies under its products. Its changes between like molecules are 83% off, and too few are clear for a verdict.", "from_the_separate_reactants_to_the_saddle_without_tunnelling": {"enthalpy_at_298_K_kJ_per_mol": {"ωB97M-V": 247.0, "PBE0-D3(BJ)": 237.2, "r²SCAN-D4": 221.7, "ωB97M(2)": 246.4, "CCSD(T)": 250.6}, "agreement": "The 5 values agree on its sign. They span 29 kJ/mol, or 12% of ωB97M-V's.", "its_parts_kJ_per_mol": {"ωB97M-V electronic energy": 267.2, "spin–orbit shift": 0.0, "PBE0-D3(BJ) zero-point energy": -22.0, "heating to 298 K": 1.7}, "PBE0-D3(BJ)_entropy_at_298_K_J_per_mol_K": 16, "ωB97M-V_Gibbs_energy_at_1_bar_kJ_per_mol": {"298 K": 242, "500 K": 240, "700 K": 238}, "D3(BJ)_dispersion's_part_of_PBE0's_value_kJ_per_mol": 2.3}, "saddle_in_PBE0-D3(BJ)": {"imaginary_wavenumber_cm⁻¹": 1733, "breaking": [{"bond": "C–H", "length_Å": 1.325, "order": 0.45}, {"bond": "O–C", "length_Å": 2.01, "order": 0.37}], "forming": [{"bond": "O–H", "length_Å": 1.303, "order": 0.34}], "moving_hydrogen's_intrinsic_charge_e": 0.33, "centre's_intrinsic_charge_e": 1.2, "atoms_Å": "Ge 0.000 0.000 0.000; C 1.160 0.526 -1.481; H 1.580 -0.352 -1.975; H 1.981 1.141 -1.111; H 0.600 1.101 -2.219; C 0.992 -1.057 1.300; H 0.340 -1.334 2.129; H 1.386 -1.966 0.842; H 1.826 -0.475 1.694; C -1.545 -0.983 -0.675; H -2.208 -1.248 0.149; H -1.231 -1.898 -1.179; H -2.104 -0.375 -1.389; C -1.628 3.186 -1.012; C -1.778 3.051 0.463; C -0.931 3.788 1.324; C -3.067 2.506 0.968; O -0.619 1.448 0.817; H -1.990 2.306 -1.541; H -2.227 4.046 -1.335; H -0.592 3.377 -1.286; H -0.331 2.606 1.337; H -1.299 4.023 2.316; H -0.270 4.521 0.873; H -2.991 2.241 2.021; H -3.390 1.636 0.399; H -3.829 3.288 0.866"}}, "rates": {"method": "Transition-state theory for this one path, with no tunnelling or recrossing. It's capped where the step or its reverse would outrun the collisions of hard spheres 5 Å across. It's the forward rate alone, in the high-pressure limit, so a small molecule at a reactor's pressure can be far slower, and a surface far faster. The rates aren't checked against measurements, and an error of 10 kJ/mol changes one 8-fold at 300 °C. The methods share their entropies, whose error can be tenfold too, and isn't in the spread.", "200 °C": {"log10_of_the_rate_per_s": {"ωB97M-V": -13.5, "PBE0-D3(BJ)": -12.4, "r²SCAN-D4": -10.7, "ωB97M(2)": -13.4, "CCSD(T)": -13.9}, "spread_across_methods_in_powers_of_ten": 3.2, "in_ωB97M-V": {"set_by": "the saddle", "ΔH_kJ_per_mol": 248, "log10_of_the_prefactor_of_exp(−ΔH/RT)_per_s": 13.8}}, "300 °C": {"log10_of_the_rate_per_s": {"ωB97M-V": -8.7, "PBE0-D3(BJ)": -7.8, "r²SCAN-D4": -6.4, "ωB97M(2)": -8.6, "CCSD(T)": -9.0}, "spread_across_methods_in_powers_of_ten": 2.6, "in_ωB97M-V": {"set_by": "the saddle", "ΔH_kJ_per_mol": 248, "log10_of_the_prefactor_of_exp(−ΔH/RT)_per_s": 13.9}}, "400 °C": {"log10_of_the_rate_per_s": {"ωB97M-V": -5.3, "PBE0-D3(BJ)": -4.6, "r²SCAN-D4": -3.4, "ωB97M(2)": -5.3, "CCSD(T)": -5.6}, "spread_across_methods_in_powers_of_ten": 2.2, "in_ωB97M-V": {"set_by": "the saddle", "ΔH_kJ_per_mol": 248, "log10_of_the_prefactor_of_exp(−ΔH/RT)_per_s": 13.9}}}, "species": [{"species": "GeMe3(OtBu)", "name": "(tert-butoxy)trimethylgermane", "formula": "C7H18GeO", "spin": "singlet", "starts_relaxed": {"by the learned potential": 32, "by DFT, until clearly higher": 2}, "in_PBE0-D3(BJ)": {"bonds_to_the_centre": [{"ligand": "Me", "count": 2, "distances_Å": {"Ge–C": 1.948}, "bond_order": 0.88, "relaxed_force_constant_N_per_m": 256, "ligand's_intrinsic_charge_e": -0.26}, {"ligand": "Me", "count": 1, "distances_Å": {"Ge–C": 1.937}, "bond_order": 0.91, "relaxed_force_constant_N_per_m": 270, "ligand's_intrinsic_charge_e": -0.24}, {"ligand": "OtBu", "count": 1, "distances_Å": {"Ge–O": 1.789}, "bond_order": 0.77, "relaxed_force_constant_N_per_m": 344, "ligand's_intrinsic_charge_e": -0.44}], "angles_degrees": {"C–Ge–C": [111], "C–Ge–O": [101, 110, 112]}, "centre's_charge_e": {"intrinsic": 1.2, "Bader": 1.83}, "dipole_moment_D": 1.26, "highest_filled_level_eV": -7.15, "orbital_gap_eV": 6.85, "zero_point_energy_kJ_per_mol": 619.5, "entropy_at_298_K_J_per_mol_K": 490, "strongest_harmonic_infrared_bands_[cm⁻¹,km/mol]": [[623, 62], [838, 166], [1010, 144], [1231, 142], [3134, 91]], "atoms_Å": "Ge 0.000 0.000 0.000; C 1.118 0.475 -1.522; H 1.577 -0.425 -1.934; H 1.909 1.152 -1.198; H 0.539 0.961 -2.307; C 0.997 -1.047 1.289; H 0.365 -1.290 2.143; H 1.354 -1.974 0.839; H 1.855 -0.475 1.643; C -1.605 -0.941 -0.582; H -2.241 -1.175 0.271; H -1.311 -1.876 -1.063; H -2.178 -0.354 -1.300; C -1.275 2.870 -0.822; C -1.313 2.490 0.653; C -0.894 3.683 1.501; C -2.716 2.043 1.047; O -0.381 1.464 0.954; H -1.590 2.036 -1.454; H -1.950 3.705 -1.020; H -0.267 3.167 -1.114; H -0.893 3.406 2.556; H -1.575 4.524 1.360; H 0.115 3.999 1.230; H -2.728 1.741 2.096; H -3.042 1.196 0.442; H -3.437 2.853 0.911"}}, {"species": "GeMe3(OH)", "name": "hydroxytrimethylgermane", "formula": "C3H10GeO", "spin": "singlet", "starts_relaxed": {"by the learned potential": 24, "by DFT, until clearly higher": 2}, "in_PBE0-D3(BJ)": {"bonds_to_the_centre": [{"ligand": "Me", "count": 1, "distances_Å": {"Ge–C": 1.935}, "bond_order": 0.91, "relaxed_force_constant_N_per_m": 272, "ligand's_intrinsic_charge_e": -0.24}, {"ligand": "Me", "count": 2, "distances_Å": {"Ge–C": 1.946}, "bond_order": 0.88, "relaxed_force_constant_N_per_m": 259, "ligand's_intrinsic_charge_e": -0.26}, {"ligand": "OH", "count": 1, "distances_Å": {"Ge–O": 1.794}, "bond_order": 0.78, "relaxed_force_constant_N_per_m": 353, "ligand's_intrinsic_charge_e": -0.46}], "angles_degrees": {"C–Ge–C": [111, 113], "C–Ge–O": [103, 109]}, "centre's_charge_e": {"intrinsic": 1.23, "Bader": 1.83}, "dipole_moment_D": 1.8, "highest_filled_level_eV": -7.71, "orbital_gap_eV": 7.34, "zero_point_energy_kJ_per_mol": 323.6, "entropy_at_298_K_J_per_mol_K": 391, "strongest_harmonic_infrared_bands_[cm⁻¹,km/mol]": [[146, 49], [673, 97], [752, 46], [840, 117], [915, 95]], "atoms_Å": "Ge 0.000 0.000 0.000; C 0.265 0.052 1.916; H -0.623 -0.327 2.423; H 1.116 -0.571 2.190; H 0.453 1.073 2.252; C 1.582 0.554 -0.989; H 1.819 1.598 -0.776; H 1.417 0.453 -2.063; H 2.435 -0.063 -0.708; C -1.564 1.010 -0.565; H -2.453 0.641 -0.053; H -1.439 2.069 -0.331; H -1.716 0.913 -1.641; O -0.295 -1.741 -0.317; H -0.448 -1.933 -1.242"}}, {"species": "Me2C=CH2", "name": "isobutene", "formula": "C4H8", "smiles": "C=C(C)C", "spin": "singlet"}], "run_times": ["search over shapes, conformers and spins, with the learned potential OrbMol-v2, 3 runs (12 to 27 atoms): 18 to 144 s each on 4 vCPUs (AMD EPYC, Intel Xeon).", "PBE0-D3(BJ) relaxations and vibrations, in the DFT code (27 atoms): 97 s on 16 vCPUs (AMD EPYC).", "single points in four functionals, with PBE0's charges and bond orders, in the DFT code, 2 runs (27 atoms): 60 to 71 s each on 16 vCPUs (AMD EPYC).", "PBE0-D3(BJ) relaxations and vibrations, in the DFT code, 2 runs (12 to 15 atoms): 16 to 129 s each on 4 vCPUs (AMD EPYC).", "single points in four functionals, with PBE0's charges and bond orders, in the DFT code, 2 runs (12 to 15 atoms): 53 to 105 s each on 4 vCPUs (AMD EPYC).", "CCSD(T) in a triple-zeta basis, and MP2 in a quadruple-zeta one, in the DFT code, 2 runs (27 atoms): 28 to 29 s each on one H200.", "CCSD(T) in a triple-zeta basis, and MP2 in a quadruple-zeta one, in the DFT code (15 atoms): 53 s on 16 vCPUs (AMD EPYC).", "CCSD(T) in a triple-zeta basis, and MP2 in a quadruple-zeta one, in the DFT code (12 atoms): 16 s on 8 vCPUs (AMD EPYC).", "search for the saddle point, with the learned potential OrbMol-v2 (27 atoms): 754 s on 4 vCPUs (AMD EPYC).", "PBE0-D3(BJ) saddle search and vibrations, in the DFT code (27 atoms): 62 s on 16 vCPUs (AMD EPYC)."]}